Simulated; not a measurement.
{"material": "P-3m1 PtSe₂(0001) on Pm-3m Ca₃PN(110)", "family": "metals on semiconductors and insulators", "design": {"substrate": "Ca3PN", "film": "PtSe2", "fit": 1}, "method": "One abrupt interface between two stoichiometric slabs in vacuum, at 0 K, with the film strained to the substrate. Indices are on the axes of each space group's standard setting. Each crystal was relaxed beforehand in r²SCAN+rVV10 in VASP. The learned potential PET-MAD ranked its faces and endings, and with D3 chose the arrangement, and but for magnetic metals and some other magnets set the film's thinning and inner displacements and each slab's far face, which DFT holds as they are. r²SCAN+rVV10 in our DFT code (PAW, 480 eV, dipole correction) relaxed up to 6 Å on each side of the interface, and the same atoms of each slab alone, for up to three pairs of endings. The values are those of the pair with the highest work of separation less the cost of its two cuts, which is the potential's less what the bare slabs gain in DFT. Band edges are those of the unstrained bulk crystals in HSE06, plus any spin–orbit shift from r²SCAN in VASP, lined up by the atoms' potentials in each slab's middle, and followed to the interface along any field there.", "check_against_measurements": {"summary": "The barriers were compared with published measurements on 249 pairs, whatever face was measured and with a pair's two barriers related by its measured gap, and were 0.45 eV off for electrons and 0.53 for holes (root mean square), with the largest misses on wide gaps. Their differences between two substrates under one metal beat predicting none, though for electrons only narrowly without the gaps of over 5 eV, but those between two metals on one substrate didn't: they were 0.44 eV off against 0.38, though 70% of those measured at 0.2 eV or more had the right sign. The works were compared with those of 62 pairs, mostly from liquid drops on ceramics or glass and then raised by 28% (the median by which the solid metals' calculated surface energies exceed their liquids' measured surface tensions), and were 0.76 J/m² too high on average, most of all on nitrides, SiC and diamond, and their differences were worse than predicting none (1.04 against 0.54 J/m²). The dipole is unchecked. Where two metals' barriers were calculated to differ by 0.65 eV or more, the measured difference was typically a third of that, so a ranking of metals is the calculation's, and may not hold in real contacts. The 25 electron barriers that were calculated at 0.6 eV or less, with 1.5 eV or more for holes, were 0.5 eV too low on average. About a fifth of the library was added after this comparison: most of its magnets, ordered alloys and semimetals, every crystal of over 24 atoms, and those with Pr, Nd or a noble gas. Eleven electron barriers with those metals, seven of them Cr's, were then 0.77 eV off, or 0.43 without Cr on BN, which was 2.2 eV too low. Three more were stopped unfinished.", "properties": {"electron barrier": {"bar": "missed, with an error in a change of substrate of 0.63 eV, against a bar of 0.40 and 1.31 for predicting no change", "least_change_taken_as_resolved": "0.65 eV"}, "hole barrier": {"bar": "missed, with an error in a change of substrate of 0.80 eV, against a bar of 0.40 and 1.71 for predicting no change", "least_change_taken_as_resolved": "0.8 eV"}}, "failed": {"a barrier's change between two metals on one substrate": "an error of 0.44 eV, against a bar of 0.40 and 0.38 for predicting no change", "work of separation": "an error in a change of 1.04 J/m², against a bar of 0.45 and 0.54 for predicting no change"}}, "known_limit": "Against measurements of liquid metals on crystals with a gap, this method's works of separation did worse than predicting no change. They are those of ideal, clean faces, and can be many times the measured ones, above all on diamond, SiC and nitrides.", "warnings": ["Nothing tests how far the two crystals would react in time, or whether this interface could be grown. Other faces, endings or oxygen contents can give very different values."], "caution": "Some of these results are doubtful; see the notes after them.", "substrate": {"formula": "Ca3PN", "space_group": "Pm-3m", "lattice_lengths_A": [4.697, 4.697, 4.697], "face": "(110)", "cells_in_the_ending": 1, "outer_planes_before_relaxing": "Ca, CaPN at 1.7 Å (the cut goes through a plane of Ca₂, and leaves it partly filled, with Ca)", "on_the_relaxed_bare_face": "each element's outermost atom lies at a depth of 0.0 Å for Ca, 1.0 Å for N and 1.3 Å for P", "hse06_gap_eV": 1.62, "r2scan_rvv10_gap_without_spin_orbit_coupling_eV": 1.11, "spin_orbit_coupling_included": false, "bare_ionisation_energy_eV": 2.19, "bare_electron_affinity_eV": 0.57}, "film": {"formula": "PtSe2", "space_group": "P-3m1", "lattice_lengths_A": [3.73, 3.73, 5.346], "face": "(0001)", "cells_in_the_ending": 1, "outer_planes_before_relaxing": "Se, Pt at 1.3 Å, Se at 2.6 Å", "on_the_relaxed_bare_face": "each element's outermost atom lies at a depth of 0.0 Å for Se and 1.3 Å for Pt", "note": "The lattice lengths are the unstrained crystal's, and the bare levels the strained film's.", "bare_work_function_eV": 4.99}, "fit": "10 cells of PtSe₂(0001) on 4 of Ca₃PN(110), with [1-100] along [1-10], in 124.8 Å² and 230 atoms; the film is strained by +2.8% and +0.7% in the plane and −2.6% along its normal", "values": {"electron_barrier_eV": 1.65, "hole_barrier_eV": -0.03, "work_of_separation_J_per_m2": 0.84, "shortest_distance_across_A": 2.86, "interface_dipole_eV": 2.77}, "standard_errors": {"electron_barrier_eV": 0.2, "hole_barrier_eV": 0.2, "interface_dipole_eV": 0.2}, "definitions": {"electron_barrier_eV": "The substrate's conduction edge less the Fermi level.", "hole_barrier_eV": "The Fermi level less the substrate's valence edge.", "work_of_separation_J_per_m2": "The energy to part the interface into two relaxed slabs, with the film still strained.", "shortest_distance_across_A": "The shortest distance between an atom of the substrate and one of the film.", "interface_dipole_eV": "How far joining raises the film's levels against the substrate's, from where a common vacuum level puts them.", "standard_errors": "Rough allowances for tied endings, a field in a slab, charge in r²SCAN's bands or a semimetal's gap on the k-mesh. They aren't statistical, and leave out the method's own error."}, "search": ["the learned potential PET-MAD, with D3's dispersion, relaxed 32 placings, and has a work of separation of 1.14 J/m² for this one", "Ca₃PN ends, before relaxing and in one cell of its face, in Ca, CaPN at 1.7 Å (the cut goes through a plane of Ca₂, and leaves it partly filled, with Ca)", "PtSe₂ ends, before relaxing and in one cell of its face, in Se, Pt at 1.3 Å, Se at 2.6 Å"], "other_endings": [], "bonding": "shortest distance across 2.86 Å (Se–Ca, the film's atom first); contacts within 1.17 times their covalent radii and 0.7 Å of both atoms' shortest: Se–Ca 10.4 per nm² at 2.86–3.28 Å, Pt–Ca 1.6 per nm² at 3.35–3.36 Å", "structure": {"cell_A": [[0.0, 6.643, 0.0], [-18.79, 0.0, 0.0], [0.0, 0.0, 50.4]], "symbols": "Ca Ca P N Ca Ca Ca P N Ca Ca Ca P N Ca Ca Ca P N Ca Ca Ca P N Ca Ca Ca P N Ca Ca Ca P N Ca Ca Ca P N Ca Ca Ca P N Ca Ca Ca P N Ca Ca Ca P N Ca Ca Ca P N Ca Ca Ca P N Ca Ca Ca P N Ca Ca Ca P N Ca Ca Ca P N Ca Ca Ca P N Ca Ca Ca P N Ca Ca Ca P N Ca Ca Ca P N Ca Ca Ca P N Ca Ca Ca P N Ca Ca Ca P N Ca Ca Ca P N Ca Ca Ca P N Ca Ca Ca P N Ca Ca Ca P N Ca Ca Ca P N Ca Se Pt Se Se Pt Se Se Pt Se Se Pt Se Se Pt Se Se Pt Se Se Pt Se Se Pt Se Se Pt Se Se Pt Se Se Pt Se Se Pt Se Se Pt Se Se Pt Se Se Pt Se Se Pt Se Se Pt Se Se Pt Se Se Pt Se Se Pt Se Se Pt Se Se Pt Se Se Pt Se Se Pt Se Se Pt Se Se Pt Se Se Pt Se Se Pt Se Se Pt Se Se Pt Se", "substrate_atoms": 140, "positions_from_the_learned_potential_A": [[-11.75, 5.43, 6.55], [-14.1, 3.08, 7.59], [-14.1, 6.52, 7.9], [-11.75, 3.47, 7.62], [-11.74, 1.42, 9.08], [-11.74, 4.7, 9.58], [-14.09, 0.04, 10.98], [-14.1, 3.27, 11.04], [-11.75, 6.62, 10.97], [-11.74, 4.98, 12.63], [-11.74, 1.66, 12.63], [-14.09, 3.32, 14.29], [-14.09, 0.0, 14.29], [-11.74, 3.32, 14.29], [-11.74, 1.66, 15.95], [-11.74, 4.98, 15.95], [-14.09, 0.0, 17.61], [-14.09, 3.32, 17.61], [-11.74, 0.0, 17.61], [-11.74, 4.98, 19.27], [-11.74, 1.66, 19.27], [-14.09, 3.32, 20.93], [-14.09, 0.0, 20.93], [-11.74, 3.32, 20.93], [-11.74, 1.66, 22.59], [-11.74, 4.98, 22.59], [-14.09, 0.02, 24.25], [-14.1, 3.3, 24.0], [-11.74, 6.61, 24.22], [-11.74, 4.65, 25.71], [-11.75, 1.41, 26.16], [-14.08, 2.76, 28.1], [-14.09, 6.51, 27.2], [-11.77, 3.34, 27.62], [-11.84, 5.38, 28.73], [-7.05, 5.43, 6.55], [-9.4, 3.08, 7.59], [-9.4, 6.52, 7.9], [-7.05, 3.47, 7.62], [-7.05, 1.42, 9.08], [-7.05, 4.7, 9.58], [-9.4, 0.04, 10.98], [-9.4, 3.27, 11.04], [-7.05, 6.62, 10.97], [-7.05, 4.98, 12.63], [-7.05, 1.66, 12.63], [-9.39, 3.32, 14.29], [-9.39, 0.0, 14.29], [-7.05, 3.32, 14.29], [-7.05, 1.66, 15.95], [-7.05, 4.98, 15.95], [-9.39, 0.0, 17.61], [-9.39, 3.32, 17.61], [-7.05, 0.0, 17.61], [-7.05, 4.98, 19.27], [-7.05, 1.66, 19.27], [-9.39, 3.32, 20.93], [-9.39, 0.0, 20.93], [-7.05, 3.32, 20.93], [-7.05, 1.66, 22.59], [-7.05, 4.98, 22.59], [-9.39, 0.05, 24.27], [-9.4, 3.31, 24.01], [-7.05, 6.62, 24.25], [-7.07, 4.67, 25.72], [-7.03, 1.45, 26.2], [-9.44, 2.84, 28.13], [-9.45, 6.53, 27.24], [-7.08, 3.4, 27.66], [-7.17, 5.51, 28.72], [-2.35, 5.43, 6.55], [-4.7, 3.08, 7.59], [-4.7, 6.52, 7.9], [-2.35, 3.47, 7.62], [-2.35, 1.42, 9.08], [-2.35, 4.7, 9.58], [-4.7, 0.04, 10.98], [-4.7, 3.27, 11.04], [-2.35, 6.62, 10.97], [-2.35, 4.98, 12.63], [-2.35, 1.66, 12.63], [-4.7, 3.32, 14.29], [-4.7, 0.0, 14.29], [-2.35, 3.32, 14.29], [-2.35, 1.66, 15.95], [-2.35, 4.98, 15.95], [-4.7, 0.0, 17.61], [-4.7, 3.32, 17.61], [-2.35, 0.0, 17.61], [-2.35, 4.98, 19.27], [-2.35, 1.66, 19.27], [-4.7, 3.32, 20.93], [-4.7, 0.0, 20.93], [-2.35, 3.32, 20.93], [-2.35, 1.66, 22.59], [-2.35, 4.98, 22.59], [-4.7, 0.02, 24.3], [-4.7, 3.31, 24.02], [-2.35, 6.62, 24.25], [-2.33, 4.67, 25.73], [-2.37, 1.45, 26.2], [-4.71, 2.99, 28.2], [-4.7, 6.52, 27.31], [-2.31, 3.4, 27.66], [-2.23, 5.52, 28.72], [-16.45, 5.43, 6.55], [-0.0, 3.08, 7.59], [-0.01, 6.52, 7.9], [-16.45, 3.47, 7.62], [-16.44, 1.42, 9.08], [-16.44, 4.7, 9.58], [-0.0, 0.04, 10.98], [-0.01, 3.27, 11.04], [-16.44, 6.62, 10.97], [-16.44, 4.98, 12.63], [-16.44, 1.66, 12.63], [0.0, 3.32, 14.29], [0.0, 0.0, 14.29], [-16.44, 3.32, 14.29], [-16.44, 1.66, 15.95], [-16.44, 4.98, 15.95], [0.0, 0.0, 17.61], [0.0, 3.32, 17.61], [-16.44, 0.0, 17.61], [-16.44, 4.98, 19.27], [-16.44, 1.66, 19.27], [0.0, 3.32, 20.93], [0.0, 0.0, 20.93], [-16.44, 3.32, 20.93], [-16.44, 1.66, 22.59], [-16.44, 4.98, 22.59], [-18.79, 0.04, 24.28], [-0.01, 3.31, 24.01], [-16.44, 6.61, 24.22], [-16.43, 4.65, 25.71], [-16.43, 1.4, 26.17], [-18.74, 2.86, 28.13], [-18.73, 6.53, 27.25], [-16.4, 3.34, 27.62], [-16.32, 5.38, 28.73], [-14.04, 6.58, 43.85], [-12.16, 5.46, 42.58], [-12.16, 1.02, 41.32], [-14.04, 6.52, 38.66], [-12.17, 5.41, 37.4], [-12.17, 0.97, 36.13], [-14.05, 6.47, 33.36], [-12.15, 5.36, 32.09], [-12.12, 0.94, 30.82], [-17.8, 6.58, 43.85], [-15.92, 5.46, 42.58], [-15.92, 1.02, 41.32], [-17.8, 6.52, 38.66], [-15.92, 5.41, 37.4], [-15.92, 0.97, 36.13], [-17.77, 6.46, 33.45], [-15.94, 5.36, 32.1], [-15.98, 0.93, 30.83], [-15.92, 3.26, 43.85], [-14.04, 2.14, 42.58], [-14.04, 4.35, 41.32], [-15.92, 3.2, 38.66], [-14.04, 2.09, 37.4], [-14.04, 4.29, 36.13], [-15.91, 3.13, 33.38], [-14.05, 2.02, 32.08], [-14.06, 4.24, 30.79], [-2.77, 6.58, 43.85], [-0.89, 5.46, 42.58], [-0.89, 1.02, 41.32], [-2.77, 6.52, 38.66], [-0.89, 5.41, 37.4], [-0.89, 0.97, 36.13], [-2.74, 6.45, 33.64], [-0.93, 5.33, 32.28], [-1.01, 0.9, 30.99], [-0.89, 3.26, 43.85], [-17.8, 2.14, 42.58], [-17.8, 4.35, 41.32], [-0.89, 3.2, 38.66], [-17.8, 2.09, 37.4], [-17.8, 4.29, 36.13], [-0.85, 3.11, 33.56], [-17.83, 2.0, 32.17], [-17.94, 4.2, 30.92], [-6.52, 6.58, 43.85], [-4.65, 5.46, 42.58], [-4.65, 1.02, 41.32], [-6.53, 6.52, 38.66], [-4.65, 5.41, 37.4], [-4.65, 0.97, 36.13], [-6.57, 6.45, 33.62], [-4.65, 5.33, 32.43], [-4.65, 0.88, 31.09], [-4.65, 3.26, 43.85], [-2.77, 2.14, 42.58], [-2.77, 4.35, 41.32], [-4.65, 3.2, 38.66], [-2.77, 2.09, 37.4], [-2.77, 4.29, 36.13], [-4.66, 3.09, 33.68], [-2.79, 1.98, 32.38], [-2.87, 4.16, 31.15], [-10.28, 6.58, 43.85], [-8.4, 5.46, 42.58], [-8.4, 1.02, 41.32], [-10.29, 6.52, 38.66], [-8.41, 5.41, 37.4], [-8.41, 0.97, 36.13], [-10.32, 6.47, 33.43], [-8.38, 5.34, 32.26], [-8.3, 0.9, 30.96], [-8.4, 3.26, 43.85], [-6.52, 2.14, 42.58], [-6.53, 4.35, 41.32], [-8.41, 3.2, 38.66], [-6.53, 2.09, 37.4], [-6.53, 4.29, 36.13], [-8.46, 3.12, 33.54], [-6.52, 1.98, 32.36], [-6.42, 4.16, 31.13], [-12.16, 3.26, 43.85], [-10.28, 2.14, 42.58], [-10.28, 4.35, 41.32], [-12.17, 3.2, 38.66], [-10.29, 2.09, 37.4], [-10.29, 4.29, 36.13], [-12.19, 3.14, 33.38], [-10.27, 2.01, 32.16], [-10.16, 4.21, 30.9]], "relaxed_positions_A": [[-11.75, 5.43, 6.55], [-14.1, 3.08, 7.59], [-14.1, 6.52, 7.9], [-11.75, 3.47, 7.62], [-11.74, 1.42, 9.08], [-11.74, 4.7, 9.58], [-14.09, 0.04, 10.98], [-14.1, 3.27, 11.04], [-11.75, 6.62, 10.97], [-11.74, 4.98, 12.63], [-11.74, 1.66, 12.63], [-14.09, 3.32, 14.29], [-14.09, 0.0, 14.29], [-11.74, 3.32, 14.29], [-11.74, 1.66, 15.95], [-11.74, 4.98, 15.95], [-14.09, 0.0, 17.61], [-14.09, 3.32, 17.61], [-11.74, 0.0, 17.61], [-11.74, 4.98, 19.27], [-11.74, 1.66, 19.27], [-14.09, 3.32, 20.93], [-14.09, 0.0, 20.93], [-11.74, 3.32, 20.93], [-11.74, 1.66, 22.59], [-11.74, 4.98, 22.59], [-14.09, 0.02, 24.25], [-14.09, 3.3, 24.04], [-11.75, 6.61, 24.24], [-11.75, 4.68, 25.74], [-11.75, 1.43, 26.16], [-14.09, 2.79, 28.09], [-14.09, 6.51, 27.23], [-11.78, 3.36, 27.64], [-11.84, 5.39, 28.77], [-7.05, 5.43, 6.55], [-9.4, 3.08, 7.59], [-9.4, 6.52, 7.9], [-7.05, 3.47, 7.62], [-7.05, 1.42, 9.08], [-7.05, 4.7, 9.58], [-9.4, 0.04, 10.98], [-9.4, 3.27, 11.04], [-7.05, 6.62, 10.97], [-7.05, 4.98, 12.63], [-7.05, 1.66, 12.63], [-9.39, 3.32, 14.29], [-9.39, 0.0, 14.29], [-7.05, 3.32, 14.29], [-7.05, 1.66, 15.95], [-7.05, 4.98, 15.95], [-9.39, 0.0, 17.61], [-9.39, 3.32, 17.61], [-7.05, 0.0, 17.61], [-7.05, 4.98, 19.27], [-7.05, 1.66, 19.27], [-9.39, 3.32, 20.93], [-9.39, 0.0, 20.93], [-7.05, 3.32, 20.93], [-7.05, 1.66, 22.59], [-7.05, 4.98, 22.59], [-9.4, 0.03, 24.28], [-9.4, 3.31, 24.04], [-7.05, 6.62, 24.26], [-7.08, 4.69, 25.74], [-7.04, 1.46, 26.2], [-9.44, 2.87, 28.12], [-9.46, 6.53, 27.27], [-7.09, 3.42, 27.66], [-7.18, 5.51, 28.75], [-2.35, 5.43, 6.55], [-4.7, 3.08, 7.59], [-4.7, 6.52, 7.9], [-2.35, 3.47, 7.62], [-2.35, 1.42, 9.08], [-2.35, 4.7, 9.58], [-4.7, 0.04, 10.98], [-4.7, 3.27, 11.04], [-2.35, 6.62, 10.97], [-2.35, 4.98, 12.63], [-2.35, 1.66, 12.63], [-4.7, 3.32, 14.29], [-4.7, 0.0, 14.29], [-2.35, 3.32, 14.29], [-2.35, 1.66, 15.95], [-2.35, 4.98, 15.95], [-4.7, 0.0, 17.61], [-4.7, 3.32, 17.61], [-2.35, 0.0, 17.61], [-2.35, 4.98, 19.27], [-2.35, 1.66, 19.27], [-4.7, 3.32, 20.93], [-4.7, 0.0, 20.93], [-2.35, 3.32, 20.93], [-2.35, 1.66, 22.59], [-2.35, 4.98, 22.59], [-4.7, 0.01, 24.31], [-4.7, 3.31, 24.07], [-2.35, 6.62, 24.26], [-2.32, 4.68, 25.74], [-2.35, 1.46, 26.2], [-4.7, 3.04, 28.14], [-4.7, 6.52, 27.34], [-2.31, 3.42, 27.66], [-2.23, 5.52, 28.75], [-16.45, 5.43, 6.55], [-0.0, 3.08, 7.59], [-0.01, 6.52, 7.9], [-16.45, 3.47, 7.62], [-16.44, 1.42, 9.08], [-16.44, 4.7, 9.58], [-0.0, 0.04, 10.98], [-0.01, 3.27, 11.04], [-16.44, 6.62, 10.97], [-16.44, 4.98, 12.63], [-16.44, 1.66, 12.63], [0.0, 3.32, 14.29], [0.0, 0.0, 14.29], [-16.44, 3.32, 14.29], [-16.44, 1.66, 15.95], [-16.44, 4.98, 15.95], [0.0, 0.0, 17.61], [0.0, 3.32, 17.61], [-16.44, 0.0, 17.61], [-16.44, 4.98, 19.27], [-16.44, 1.66, 19.27], [0.0, 3.32, 20.93], [0.0, 0.0, 20.93], [-16.44, 3.32, 20.93], [-16.44, 1.66, 22.59], [-16.44, 4.98, 22.59], [-18.79, 0.03, 24.28], [0.0, 3.31, 24.05], [-16.44, 6.61, 24.24], [-16.43, 4.68, 25.74], [-16.43, 1.43, 26.16], [-18.74, 2.89, 28.12], [-18.73, 6.53, 27.28], [-16.4, 3.36, 27.64], [-16.33, 5.4, 28.78], [-14.05, 6.58, 43.78], [-12.17, 5.47, 42.51], [-12.17, 1.03, 41.26], [-14.05, 6.53, 38.6], [-12.17, 5.41, 37.33], [-12.17, 0.97, 36.07], [-14.05, 6.49, 33.36], [-12.15, 5.37, 32.11], [-12.12, 0.97, 30.82], [-17.8, 6.58, 43.78], [-15.92, 5.47, 42.51], [-15.93, 1.03, 41.26], [-17.81, 6.53, 38.6], [-15.93, 5.41, 37.33], [-15.93, 0.97, 36.07], [-17.77, 6.47, 33.47], [-15.95, 5.37, 32.12], [-15.98, 0.96, 30.83], [-15.92, 3.26, 43.78], [-14.04, 2.14, 42.51], [-14.05, 4.35, 41.26], [-15.93, 3.2, 38.6], [-14.05, 2.09, 37.33], [-14.05, 4.29, 36.07], [-15.92, 3.15, 33.4], [-14.05, 2.03, 32.1], [-14.06, 4.24, 30.8], [-2.77, 6.58, 43.78], [-0.89, 5.47, 42.51], [-0.89, 1.03, 41.26], [-2.77, 6.53, 38.6], [-0.9, 5.41, 37.33], [-0.9, 0.97, 36.07], [-2.74, 6.45, 33.69], [-0.93, 5.34, 32.33], [-1.01, 0.91, 31.01], [-0.89, 3.26, 43.78], [-17.8, 2.14, 42.51], [-17.8, 4.35, 41.26], [-0.9, 3.2, 38.6], [-17.81, 2.09, 37.33], [-17.81, 4.29, 36.07], [-0.86, 3.12, 33.61], [-17.83, 2.01, 32.22], [-17.98, 4.19, 30.92], [-6.53, 6.58, 43.78], [-4.65, 5.47, 42.51], [-4.65, 1.03, 41.26], [-6.53, 6.53, 38.6], [-4.65, 5.41, 37.33], [-4.65, 0.97, 36.07], [-6.57, 6.45, 33.67], [-4.65, 5.33, 32.5], [-4.65, 0.89, 31.13], [-4.65, 3.26, 43.78], [-2.77, 2.14, 42.51], [-2.77, 4.35, 41.26], [-4.65, 3.2, 38.6], [-2.78, 2.09, 37.33], [-2.78, 4.29, 36.07], [-4.66, 3.1, 33.75], [-2.79, 1.98, 32.44], [-2.88, 4.16, 31.18], [-10.29, 6.58, 43.78], [-8.41, 5.47, 42.51], [-8.41, 1.03, 41.26], [-10.29, 6.53, 38.6], [-8.41, 5.41, 37.33], [-8.41, 0.97, 36.07], [-10.33, 6.47, 33.45], [-8.38, 5.34, 32.31], [-8.3, 0.92, 30.99], [-8.41, 3.26, 43.78], [-6.53, 2.14, 42.51], [-6.53, 4.35, 41.26], [-8.41, 3.2, 38.6], [-6.53, 2.09, 37.33], [-6.53, 4.29, 36.07], [-8.45, 3.12, 33.59], [-6.52, 1.98, 32.42], [-6.41, 4.16, 31.16], [-12.17, 3.26, 43.78], [-10.29, 2.14, 42.51], [-10.29, 4.35, 41.26], [-12.17, 3.2, 38.6], [-10.29, 2.09, 37.33], [-10.29, 4.29, 36.07], [-12.18, 3.15, 33.39], [-10.27, 2.01, 32.2], [-10.13, 4.19, 30.9]], "largest_force_eV_per_A": 0.017}, "notes_on_the_results": {"warnings": ["Alone, the slab of Ca₃PN has states deep in its gap, as a face that isn't fully reconstructed does. Its bare levels, the dipole and the work may therefore be far from a real surface's, and so may the line-up where the crystals hardly bond.", "The Fermi level has reached r²SCAN's own valence band, whose carriers hold it back, so the barriers are less sure. The edges are read just behind the relaxed atoms.", "A negative barrier's size isn't reliable, since the edges were corrected after the charge had settled, and the k-mesh misses the band's extremum. It means that there is little or no barrier, and that the other is about the gap.", "PtSe₂ has few states at its Fermi level, which its faces, strain or doping can therefore move, and it's calculated without spin–orbit coupling. On this k-mesh its slab shows a gap of 0.28 eV, within which that level is unsure, and the standard errors allow half of it.", "The calculated cell of PtSe₂ differs in shape from its measured one by over 5%, so the fit and the strains may not be the real crystal's."]}, "run_times": ["structure search with the learned potential PET-MAD and D3 (230 atoms): 345 s on 16 vCPUs (AMD EPYC).", "r²SCAN+rVV10 potentials and edges of a bulk crystal in our DFT code (5 atoms): 4 s on 16 vCPUs (AMD EPYC).", "HSE06 band edges of a bulk crystal in our DFT code (5 atoms): 7 s on 16 vCPUs (AMD EPYC).", "r²SCAN+rVV10 relaxation of a slab in our DFT code (230 atoms): 1,711 s on 60 vCPUs (Intel Xeon).", "r²SCAN+rVV10 single point of a slab in our DFT code (230 atoms): 964 s on 60 vCPUs (Intel Xeon).", "r²SCAN+rVV10 relaxation of a slab in our DFT code, 2 runs (90 to 140 atoms): 270 to 369 s each on 16 vCPUs (Intel Xeon).", "r²SCAN+rVV10 single point of a slab in our DFT code, 2 runs (90 to 140 atoms): 246 to 441 s each on 16 vCPUs (Intel Xeon)."]}